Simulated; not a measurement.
{"formula": "LiInSiO4", "space_group": "Pnma", "property": "lattice thermal conductivity", "of": {"temperature_K": 600}, "method": {"name": "the phonons' Boltzmann equation with three-phonon, four-phonon and isotope scattering, and wave-like tunnelling between branches, on forces from r²SCAN", "program": "The DFT code, phono3py 4.13 and FourPhonon 1.3, with our own scripts for the force constants", "known_error": "In our tests near 300 K, some in PBEsol, crystals that were too anharmonic for this method or had imaginary modes came out at 0.3 to 4 times the measured value."}, "notes": ["An element's sites are numbered in the order in which the structure lists them.", "Wavevectors q are in the reciprocal axes of the conventional cell.", "The remaining notes are on the crystal's structure and ground state.", "The gap in r²SCAN is typically 20 to 30% too narrow, by our tests."], "caution": "Some of these results are doubtful; see the notes after them.", "values": {"conductivity_W_per_m_K": null}, "structure": {"cell": {"a": 10.493, "b": 6.073, "c": 4.846}, "sites": [["Li", "4a", 0, 0, 0], ["In", "4c", 0.2246, 0.25, 0.4768], ["Si", "4c", 0.4119, 0.25, 0.922], ["O", "4c", 0.0543, 0.25, 0.7079], ["O", "4c", 0.4031, 0.25, 0.2531], ["O", "8d", 0.1626, 0.5414, 0.2703]], "relaxed_in": "r²SCAN", "starting_structure": "a measured one from the Crystallography Open Database"}, "ground_state": {"method": "r²SCAN", "program": "dft", "energy_above_hull_meV_per_atom": 0, "magnetic_order": "none"}, "notes_on_the_results": {"notes": ["The conductivity isn't settled, since the calculation gives its phonons a mean width of 11.2% of their frequencies, which is too wide for the method, whose limit is 8%. That width may be the method's error, since the crystal has stiff bonds, with phonons up to 1065 cm⁻¹, and where such bonds swing, as in a molecular ion, this method can overstate four-phonon scattering. Without four-phonon scattering, whose calculated rates are unsure once they are so high, the mean width would be 5.1%. The fitted force constants give no imaginary phonon.", "The solution itself came to 2.20 W/(m K), as a mean over directions. That and the figures below may be far off, and count as no values. In our tests, crystals that were too anharmonic mostly came out at 0.4 to 0.9 times their measured conductivities, but CuI at 4 times. The force constants were fitted to the forces in 50 randomly displaced supercells, with Born charges found by perturbation theory with r²SCAN.", "By direction, the solution came to 1.94 W/(m K) along a, 2.47 along b and 2.19 along c.", "The heat capacity is 3.36 MJ/(m³ K). In displacements as large as classical thermal motion's, the cubic forces are 20% of the harmonic ones. The strongest bonds set that figure, which says little of a loosely held atom. Over all the modes, most of which carry little heat, the phonons' widths are on average 11.2% of their frequencies, and would be 5.1% without four-phonon scattering. Four-phonon collisions make 15% of the scattering of those that carry the heat.", "Half of the heat is carried by phonons below 67 cm⁻¹, and nine tenths below 322, in a spectrum that reaches 1065 and whose widest gap runs from 639 to 800. Half is carried by free paths of over 10 nm, in modes that hold 0.59% of the heat capacity. Half is carried by phonons that are faster than 3.3 km/s, and half by those that live longer than 3.1 ps. These medians follow whichever modes still carry the heat, so more scattering can raise them.", "By frequency, in steps of 100 cm⁻¹ from zero, the shares of the heat are 74, 13, 2, 2, 1, 1, 0, 0 and 2%, with 4% above 900. By branch, counted from the lowest at each wavevector, the first 6 carry 19, 38, 11, 6, 6 and 2%, and the other 78 together 19%.", "These are the 8 modes with the largest shares of the heat on this mesh of 189 wavevectors, each with its number of equivalent wavevectors, its frequency, speed and lifetime, and their joint share: branch 2 at q = (0, 1/7, 1/9), ×4, 43 cm⁻¹, 3.8 km/s, 23 ps, 8.2%; branch 2 at q = (1/3, 0, 1/9), ×4, 49 cm⁻¹, 3.5 km/s, 10 ps, 4.0%; branch 2 at q = (0, 1/7, 0), ×2, 29 cm⁻¹, 3.6 km/s, 20 ps, 3.8%; branch 2 at q = (1/3, 1/7, 1/9), ×8, 57 cm⁻¹, 3.4 km/s, 6.1 ps, 3.6%; branch 2 at q = (1/3, 1/7, 0), ×4, 48 cm⁻¹, 3.4 km/s, 9.5 ps, 3.4%; branch 3 at q = (0, 1/7, 0), ×2, 52 cm⁻¹, 6.3 km/s, 5.5 ps, 3.1%; branch 1 at q = (1/3, 0, 0), ×2, 38 cm⁻¹, 3.4 km/s, 10 ps, 2.7%; branch 1 at q = (1/3, 1/7, 1/9), ×8, 54 cm⁻¹, 3.4 km/s, 3.8 ps, 2.4%. The modes nearest Γ also stand for the longer waves that the mesh misses, so their shares, and those of the lowest frequencies, depend on the mesh. The four-phonon rates are sampled at random, so the lifetime and share of a mode that is scattered mostly that way can be far off.", "It would be 17% higher without four-phonon scattering, 1% higher with one isotope of each element, and the same by relaxation times. Tunnelling between modes gives 27% of it, or 0.60 W/(m K), which is left out of the shares of the heat above. Our own correction for the longest sound waves, which phono3py's mesh samples poorly, gives 12% of the conductivity. In grains of 100 nm, whose walls scatter every phonon, it is 1.92 W/(m K), or 87% as much. That includes 0.60 W/(m K) of tunnelling, which was calculated again with the walls' scattering added to the modes' widths. Of the heat in those grains, tunnelling aside, half is carried below 74 cm⁻¹ and nine tenths below 437, and the lowest three branches carry 62%. With tunnelling, the conductivity within such a grain is 1.74 W/(m K) along a, 2.13 along b and 1.90 along c. Tunnelling isn't calculated again for the mean values without four-phonon scattering and with one isotope of each element, but is held at 0.60 W/(m K).", "By the fitted force constants, the lowest optical mode at Γ is 87 cm⁻¹, moving the atoms mostly along c, with 72% of its kinetic energy on In and 21% on O (15% on O3); and the lowest mode of the waves that double the cell, at q = (1/2, 0, 0), is 55 cm⁻¹, moving the atoms mostly along c, with 61% of its kinetic energy on In, 26% on O (14% on O3) and 11% on Si. A mode can be low because its atoms are heavy, so these shares needn't show which atom is held most loosely.", "At 600 K its phonons are strongly damped. Heat then also shifts their frequencies, which is left out, and can change the value by a third or more. The widths and the four-phonon share may be too high, and the conductivity too low, since the crystal has stiff bonds, with phonons up to 1065 cm⁻¹, and where such bonds swing, as in a molecular ion, this method can overstate four-phonon scattering.", "A separate calculation of its harmonic spectrum, by frozen waves, found no imaginary mode at its own wavevectors."]}, "run_times": {"this_property": ["Drawing of randomly displaced supercells: 2 s on 4 vCPUs (AMD EPYC).", "r²SCAN single point, 54 runs: from 7 s (112 atoms, 2 k-points) to 23 s (140 atoms, 6 k-points) on 16 vCPUs (AMD EPYC), summing to 11 min.", "r²SCAN DFPT permittivity and Born charges with their ground state (28 atoms, 36 k-points, further k-points of its own for the field's response): 19 s on 16 vCPUs (AMD EPYC).", "phono3py and FourPhonon, phonon Boltzmann transport with three-phonon scattering and randomly sampled four-phonon processes, after a fit of force constants to given forces (28 atoms, 189 three-phonon q-points): 5.4 min on 16 vCPUs (AMD EPYC).", "Together these used 4.6 vCPU-hours."]}}